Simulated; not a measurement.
{"series": "Crystals in I4/mmm with 2 Ge, 1 Sr and 2 X in the primitive cell: Hall coefficients", "what_changes": "the element X, and at times its site or the structure's type", "about": "These values are gathered from the members' own records, and the series may have further members that aren't given here. A pair of members is compared in the methods that have both. The methods disagree on it if two put it in opposite orders, each by more than any stated margin, and it's otherwise too close to tell if one is within that margin. Signs are counted likewise. A percentage is null where the mean size is within the margin. Agreement between methods doesn't show that they're right.", "quantities": [{"quantity": "the mean weak-field Hall coefficient at 295 K, for equal mean free paths, in 1e-10 m³/C", "methods_and_checks": ["Plane-wave PAW DFT, on perfect crystals at zero pressure, some of which may really be disordered, or stable only at another pressure or temperature. The main method is r²SCAN. Every method takes the main one's 0 K lattice. The transport is semiclassical, and the scattering isn't calculated: all states are assumed to have equal paths. The mean is a third of the Hall tensor's trace, and is negative for electrons. Our Hall coefficients missed their lab check, which was fixed beforehand for equal paths. In 15 nonmagnetic compounds at room temperature, two of them silicides and none an aluminide, the main method's differed from the measured ones by a median 59%, with one sign wrong, and 5 of 14 elements' signs were wrong too. For equal times the compounds' differed by 57%, with no sign wrong. With the phonons' own scattering they differed by 39%, with no sign wrong, in the 14 that gave a value. Most of the measurements are of films or were read off figures, and three doubtful ones were left out. Other studies of three of our worst misses, which we looked for only afterwards, differ from those used by up to tenfold and lie nearer to ours, so these figures may overstate our errors up to twofold."], "members": [{"member": "SrNi2Ge2 (I4/mmm)", "note": "In HSE06 the program warned of a possible lower state, with a gap or unpaired spins, though true metals can get that warning too. None was searched for. In r²SCAN its bands' parts of the mean Hall coefficient for equal paths nearly cancel, so unequal scattering could change even its sign.", "r²SCAN": 0.243, "PBEsol": 0.267, "LAK": 0.248, "HSE06": 0.248, "r²SCAN with spin–orbit coupling": 0.278}, {"member": "SrCu2Ge2 (I4/mmm)", "note": "In HSE06 the program warned of a possible lower state, with a gap or unpaired spins, though true metals can get that warning too. None was searched for. In r²SCAN its bands' parts of the mean Hall coefficient for equal paths nearly cancel, so unequal scattering could change even its sign.", "r²SCAN": 0.631, "PBEsol": 0.724, "LAK": 0.648, "HSE06": 0.491, "r²SCAN with spin–orbit coupling": 0.63}, {"member": "SrZn2Ge2 (I4/mmm)", "note": "In r²SCAN its bands' parts of the mean Hall coefficient for equal paths nearly cancel, so unequal scattering could change even its sign.", "r²SCAN": 3.95, "PBEsol": 3.68, "LAK": 2.92, "HSE06": 3.2, "r²SCAN with spin–orbit coupling": 4.09}, {"member": "SrRu2Ge2 (I4/mmm)", "note": "The mean Hall coefficient's sign depends on the scattering: r²SCAN's for equal paths is the opposite of that for equal times, and so may be wrong.", "r²SCAN": -3.84, "PBEsol": -3.53, "LAK": -3.52, "HSE06": -2.31, "r²SCAN with spin–orbit coupling": -4.54}, {"member": "SrRh2Ge2 (I4/mmm)", "note": "In HSE06 the program warned of a possible lower state, with a gap or unpaired spins, though true metals can get that warning too. None was searched for. The mean Hall coefficient's sign depends on the scattering: r²SCAN's for equal paths is the opposite of that for equal times, and so may be wrong. In r²SCAN its bands' parts of the mean Hall coefficient for equal paths nearly cancel, so unequal scattering could change even its sign.", "r²SCAN": -1.38, "PBEsol": -1.44, "LAK": -1.38, "HSE06": 0.493, "r²SCAN with spin–orbit coupling": -1.27}, {"member": "SrPd2Ge2 (I4/mmm)", "note": "In HSE06 the program warned of a possible lower state, with a gap or unpaired spins, though true metals can get that warning too. None was searched for. In r²SCAN its bands' parts of the mean Hall coefficient for equal paths nearly cancel, so unequal scattering could change even its sign.", "r²SCAN": 0.387, "PBEsol": 0.402, "LAK": 0.416, "HSE06": 0.421, "r²SCAN with spin–orbit coupling": 0.361}, {"member": "SrAg2Ge2 (I4/mmm)", "note": "In HSE06 the program warned of a possible lower state, with a gap or unpaired spins, though true metals can get that warning too. None was searched for. For a field along at least one axis, the Hall coefficient's sign depends on the scattering. In r²SCAN its bands' parts of the mean Hall coefficient for equal paths nearly cancel, so unequal scattering could change even its sign.", "r²SCAN": -0.086, "PBEsol": 0.279, "LAK": -0.42, "HSE06": -0.285, "r²SCAN with spin–orbit coupling": -0.103}, {"member": "SrCd2Ge2 (I4/mmm)", "note": "The mean Hall coefficient's sign depends on the scattering: r²SCAN's for equal paths is the opposite of that for equal times, and so may be wrong. In r²SCAN its bands' parts of the mean Hall coefficient for equal paths nearly cancel, so unequal scattering could change even its sign.", "r²SCAN": -0.758, "PBEsol": -0.355, "LAK": -1.26, "HSE06": -1.16, "r²SCAN with spin–orbit coupling": -1.06}, {"member": "SrAu2Ge2 (I4/mmm)", "note": "In HSE06 the program warned of a possible lower state, with a gap or unpaired spins, though true metals can get that warning too. None was searched for. In r²SCAN its bands' parts of the mean Hall coefficient for equal paths nearly cancel, so unequal scattering could change even its sign.", "r²SCAN": 0.154, "PBEsol": 0.208, "LAK": 0.074, "HSE06": 0.565, "r²SCAN with spin–orbit coupling": 0.106}], "agreement": {"margin": 0.05, "all methods": {"on_each_member's_sign": {"agree": 7, "disagree": 2}, "on_each_pair's_order": {"agree": 26, "disagree": 8, "too_close_to_tell": 2}}, "PBEsol against r²SCAN": {"on_each_member's_sign": {"agree": 8, "disagree": 1}, "on_each_pair's_order": {"agree": 34, "disagree": 1, "too_close_to_tell": 1}, "mean_difference": 0.104, "mean_absolute_difference_as_percent_of_the_mean_size": 13.9, "mean_absolute_difference_in_changes_between_members_as_percent_of_their_mean_size": 11.6}, "LAK against r²SCAN": {"on_each_member's_sign": {"agree": 9, "disagree": 0}, "on_each_pair's_order": {"agree": 36, "disagree": 0}, "mean_difference": -0.175, "mean_absolute_difference_as_percent_of_the_mean_size": 20.3, "mean_absolute_difference_in_changes_between_members_as_percent_of_their_mean_size": 19.5}, "HSE06 against r²SCAN": {"on_each_member's_sign": {"agree": 8, "disagree": 1}, "on_each_pair's_order": {"agree": 28, "disagree": 7, "too_close_to_tell": 1}, "mean_difference": 0.262, "mean_absolute_difference_as_percent_of_the_mean_size": 46.8, "mean_absolute_difference_in_changes_between_members_as_percent_of_their_mean_size": 44.4}, "r²SCAN with spin–orbit coupling against r²SCAN": {"on_each_member's_sign": {"agree": 9, "disagree": 0}, "on_each_pair's_order": {"agree": 36, "disagree": 0}, "mean_difference": -0.0899, "mean_absolute_difference_as_percent_of_the_mean_size": 12.1, "mean_absolute_difference_in_changes_between_members_as_percent_of_their_mean_size": 12.0}}}, {"quantity": "the mean weak-field Hall coefficient at 295 K, for equal relaxation times, in 1e-10 m³/C", "methods_and_checks": ["Plane-wave PAW DFT, on perfect crystals at zero pressure, some of which may really be disordered, or stable only at another pressure or temperature. The main method is r²SCAN. Every method takes the main one's 0 K lattice. The transport is semiclassical, and the scattering isn't calculated: all states are assumed to have equal times. The mean is a third of the Hall tensor's trace, and is negative for electrons. Our Hall coefficients missed their lab check, which was fixed beforehand for equal paths. In 15 nonmagnetic compounds at room temperature, two of them silicides and none an aluminide, the main method's differed from the measured ones by a median 59%, with one sign wrong, and 5 of 14 elements' signs were wrong too. For equal times the compounds' differed by 57%, with no sign wrong. With the phonons' own scattering they differed by 39%, with no sign wrong, in the 14 that gave a value. Most of the measurements are of films or were read off figures, and three doubtful ones were left out. Other studies of three of our worst misses, which we looked for only afterwards, differ from those used by up to tenfold and lie nearer to ours, so these figures may overstate our errors up to twofold."], "members": [{"member": "SrNi2Ge2 (I4/mmm)", "note": "In HSE06 the program warned of a possible lower state, with a gap or unpaired spins, though true metals can get that warning too. None was searched for. In r²SCAN its bands' parts of the mean Hall coefficient for equal paths nearly cancel, so unequal scattering could change even its sign.", "r²SCAN": 1.31, "PBEsol": 1.2, "LAK": 1.29, "HSE06": 1.29, "r²SCAN with spin–orbit coupling": 1.3}, {"member": "SrCu2Ge2 (I4/mmm)", "note": "In HSE06 the program warned of a possible lower state, with a gap or unpaired spins, though true metals can get that warning too. None was searched for. In r²SCAN its bands' parts of the mean Hall coefficient for equal paths nearly cancel, so unequal scattering could change even its sign.", "r²SCAN": 0.901, "PBEsol": 1.02, "LAK": 0.804, "HSE06": 0.725, "r²SCAN with spin–orbit coupling": 0.884}, {"member": "SrZn2Ge2 (I4/mmm)", "note": "In r²SCAN its bands' parts of the mean Hall coefficient for equal paths nearly cancel, so unequal scattering could change even its sign.", "r²SCAN": 6.74, "PBEsol": 4.66, "LAK": 7.08, "HSE06": 7.08, "r²SCAN with spin–orbit coupling": 6.57}, {"member": "SrRu2Ge2 (I4/mmm)", "note": "The mean Hall coefficient's sign depends on the scattering: r²SCAN's for equal paths is the opposite of that for equal times, and so may be wrong.", "r²SCAN": 0.069, "PBEsol": 0.802, "LAK": 0.305, "HSE06": -0.972, "r²SCAN with spin–orbit coupling": -0.247}, {"member": "SrRh2Ge2 (I4/mmm)", "note": "In HSE06 the program warned of a possible lower state, with a gap or unpaired spins, though true metals can get that warning too. None was searched for. The mean Hall coefficient's sign depends on the scattering: r²SCAN's for equal paths is the opposite of that for equal times, and so may be wrong. In r²SCAN its bands' parts of the mean Hall coefficient for equal paths nearly cancel, so unequal scattering could change even its sign.", "r²SCAN": 1.77, "PBEsol": 1.66, "LAK": 1.98, "HSE06": 2.92, "r²SCAN with spin–orbit coupling": 1.86}, {"member": "SrPd2Ge2 (I4/mmm)", "note": "In HSE06 the program warned of a possible lower state, with a gap or unpaired spins, though true metals can get that warning too. None was searched for. In r²SCAN its bands' parts of the mean Hall coefficient for equal paths nearly cancel, so unequal scattering could change even its sign.", "r²SCAN": 1.17, "PBEsol": 1.15, "LAK": 1.16, "HSE06": 1.19, "r²SCAN with spin–orbit coupling": 1.14}, {"member": "SrAg2Ge2 (I4/mmm)", "note": "In HSE06 the program warned of a possible lower state, with a gap or unpaired spins, though true metals can get that warning too. None was searched for. For a field along at least one axis, the Hall coefficient's sign depends on the scattering. In r²SCAN its bands' parts of the mean Hall coefficient for equal paths nearly cancel, so unequal scattering could change even its sign.", "r²SCAN": -0.804, "PBEsol": -0.547, "LAK": -0.936, "HSE06": -0.911, "r²SCAN with spin–orbit coupling": -0.802}, {"member": "SrCd2Ge2 (I4/mmm)", "note": "The mean Hall coefficient's sign depends on the scattering: r²SCAN's for equal paths is the opposite of that for equal times, and so may be wrong. In r²SCAN its bands' parts of the mean Hall coefficient for equal paths nearly cancel, so unequal scattering could change even its sign.", "r²SCAN": 7.6, "PBEsol": 6.31, "LAK": 7.34, "HSE06": 7.81, "r²SCAN with spin–orbit coupling": 7.13}, {"member": "SrAu2Ge2 (I4/mmm)", "note": "In HSE06 the program warned of a possible lower state, with a gap or unpaired spins, though true metals can get that warning too. None was searched for. In r²SCAN its bands' parts of the mean Hall coefficient for equal paths nearly cancel, so unequal scattering could change even its sign.", "r²SCAN": 1.26, "PBEsol": 1.2, "LAK": 0.817, "HSE06": 1.02, "r²SCAN with spin–orbit coupling": 1.2}], "agreement": {"margin": 0.05, "all methods": {"on_each_member's_sign": {"agree": 8, "disagree": 1}, "on_each_pair's_order": {"agree": 31, "disagree": 2, "too_close_to_tell": 3}}, "PBEsol against r²SCAN": {"on_each_member's_sign": {"agree": 9, "disagree": 0}, "on_each_pair's_order": {"agree": 33, "disagree": 0, "too_close_to_tell": 3}, "mean_difference": -0.285, "mean_absolute_difference_as_percent_of_the_mean_size": 22.1, "mean_absolute_difference_in_changes_between_members_as_percent_of_their_mean_size": 29.6}, "LAK against r²SCAN": {"on_each_member's_sign": {"agree": 9, "disagree": 0}, "on_each_pair's_order": {"agree": 33, "disagree": 1, "too_close_to_tell": 2}, "mean_difference": -0.0196, "mean_absolute_difference_as_percent_of_the_mean_size": 8.1, "mean_absolute_difference_in_changes_between_members_as_percent_of_their_mean_size": 9.7}, "HSE06 against r²SCAN": {"on_each_member's_sign": {"agree": 8, "disagree": 1}, "on_each_pair's_order": {"agree": 33, "disagree": 2, "too_close_to_tell": 1}, "mean_difference": 0.0151, "mean_absolute_difference_as_percent_of_the_mean_size": 15.3, "mean_absolute_difference_in_changes_between_members_as_percent_of_their_mean_size": 20.5}, "r²SCAN with spin–orbit coupling against r²SCAN": {"on_each_member's_sign": {"agree": 8, "disagree": 1}, "on_each_pair's_order": {"agree": 35, "disagree": 0, "too_close_to_tell": 1}, "mean_difference": -0.109, "mean_absolute_difference_as_percent_of_the_mean_size": 5.4, "mean_absolute_difference_in_changes_between_members_as_percent_of_their_mean_size": 6.4}}}, {"quantity": "the transverse magnetoresistance at 295 K, in 10 T and for a path of 10 nm, in %", "methods_and_checks": ["Plane-wave PAW DFT, on perfect crystals at zero pressure, some of which may really be disordered, or stable only at another pressure or temperature. The main method is r²SCAN. Every method takes the main one's 0 K lattice. The transport is semiclassical, and the scattering isn't calculated: all states are assumed to have equal paths. It's a mean over three axes at right angles, and has no lab check."], "members": [{"member": "SrNi2Ge2 (I4/mmm)", "note": "In HSE06 the program warned of a possible lower state, with a gap or unpaired spins, though true metals can get that warning too. None was searched for.", "r²SCAN": 1.3, "PBEsol": 1.4, "LAK": 1.3, "HSE06": 1.4, "r²SCAN with spin–orbit coupling": 1.2}, {"member": "SrCu2Ge2 (I4/mmm)", "note": "In HSE06 the program warned of a possible lower state, with a gap or unpaired spins, though true metals can get that warning too. None was searched for. In LAK the program warned that the magnetoresistance hadn't converged for some directions of the field.", "r²SCAN": 0.69, "PBEsol": 0.72, "LAK": 0.67, "HSE06": 0.68, "r²SCAN with spin–orbit coupling": 0.66}, {"member": "SrZn2Ge2 (I4/mmm)", "r²SCAN": 3.9, "PBEsol": 3.7, "LAK": 4.3, "HSE06": 4.0, "r²SCAN with spin–orbit coupling": 3.8}, {"member": "SrRu2Ge2 (I4/mmm)", "r²SCAN": 1.2, "PBEsol": 1.3, "LAK": 1.0, "HSE06": 1.0, "r²SCAN with spin–orbit coupling": 1.1}, {"member": "SrRh2Ge2 (I4/mmm)", "note": "In HSE06 the program warned of a possible lower state, with a gap or unpaired spins, though true metals can get that warning too. None was searched for.", "r²SCAN": 0.67, "PBEsol": 0.68, "LAK": 0.68, "HSE06": 0.38, "r²SCAN with spin–orbit coupling": 0.59}, {"member": "SrPd2Ge2 (I4/mmm)", "note": "In HSE06 the program warned of a possible lower state, with a gap or unpaired spins, though true metals can get that warning too. None was searched for.", "r²SCAN": 1.3, "PBEsol": 1.4, "LAK": 1.3, "HSE06": 1.4, "r²SCAN with spin–orbit coupling": 1.2}, {"member": "SrAg2Ge2 (I4/mmm)", "note": "In HSE06 the program warned of a possible lower state, with a gap or unpaired spins, though true metals can get that warning too. None was searched for.", "r²SCAN": 0.7, "PBEsol": 0.8, "LAK": 0.61, "HSE06": 0.65, "r²SCAN with spin–orbit coupling": 0.69}, {"member": "SrCd2Ge2 (I4/mmm)", "r²SCAN": 2.8, "PBEsol": 2.5, "LAK": 2.9, "HSE06": 2.9, "r²SCAN with spin–orbit coupling": 2.6}, {"member": "SrAu2Ge2 (I4/mmm)", "note": "In HSE06 the program warned of a possible lower state, with a gap or unpaired spins, though true metals can get that warning too. None was searched for.", "r²SCAN": 1.2, "PBEsol": 1.1, "LAK": 1.1, "HSE06": 0.95, "r²SCAN with spin–orbit coupling": 0.94}], "agreement": {"margin": 0.01, "all methods": {"on_each_member's_sign": {"agree": 9, "disagree": 0}, "on_each_pair's_order": {"agree": 31, "disagree": 3, "too_close_to_tell": 2}}, "PBEsol against r²SCAN": {"on_each_member's_sign": {"agree": 9, "disagree": 0}, "on_each_pair's_order": {"agree": 33, "disagree": 0, "too_close_to_tell": 3}, "mean_difference": -0.0178, "mean_absolute_difference_as_percent_of_the_mean_size": 7.6, "mean_absolute_difference_in_changes_between_members_as_percent_of_their_mean_size": 14.5}, "LAK against r²SCAN": {"on_each_member's_sign": {"agree": 9, "disagree": 0}, "on_each_pair's_order": {"agree": 31, "disagree": 1, "too_close_to_tell": 4}, "mean_difference": 0.0111, "mean_absolute_difference_as_percent_of_the_mean_size": 6.7, "mean_absolute_difference_in_changes_between_members_as_percent_of_their_mean_size": 15.7}, "HSE06 against r²SCAN": {"on_each_member's_sign": {"agree": 9, "disagree": 0}, "on_each_pair's_order": {"agree": 33, "disagree": 0, "too_close_to_tell": 3}, "mean_difference": -0.0444, "mean_absolute_difference_as_percent_of_the_mean_size": 8.7, "mean_absolute_difference_in_changes_between_members_as_percent_of_their_mean_size": 16.4}, "r²SCAN with spin–orbit coupling against r²SCAN": {"on_each_member's_sign": {"agree": 9, "disagree": 0}, "on_each_pair's_order": {"agree": 33, "disagree": 0, "too_close_to_tell": 3}, "mean_difference": -0.109, "mean_absolute_difference_as_percent_of_the_mean_size": 7.1, "mean_absolute_difference_in_changes_between_members_as_percent_of_their_mean_size": 7.5}}}]}